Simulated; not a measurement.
{"formula": "Ba2YFeO6", "space_group": "Fm-3m", "property": "electric field gradients and quadrupole couplings", "method": {"name": "r²SCAN+U (U = 2.5 eV on Fe)", "program": "dft", "known_error": "In our tests on 74 crystals, none a known magnet or with a U, 83 quadrupole couplings lay typically 10% from the measured ones, but small ones can be far off, and in four salts with nearly degenerate d orbitals Fe's Mössbauer splittings were mostly 1.6 to 3 times too large."}, "notes": ["The gradients are for atoms at rest. Vzz is the tensor's principal value of largest size. A coupling is the size of eQVzz/h, for the isotope's tabulated quadrupole moment Q (Stone, IAEA, INDC(NDS)-0833, 2021).", "The gradients are those of the magnetic state, whose order, uneven filling of the orbitals or slight distortion can give a site a gradient or an asymmetry that the structure's symmetry forbids. Where it makes a site's atoms differ, the largest is given. An NQR line leaves out the hyperfine field of that order, which would split it.", "The remaining notes are on the crystal's structure and ground state.", "In our tests on oxides, the gap in r²SCAN with a U missed measured ones by 0.5 eV on average, and was about as often too wide as too narrow.", "r²SCAN+U can choose the wrong magnetic order, or give one to a crystal that really has none."], "caution": "The crystal's structure or ground state is in some doubt; see the notes after the results.", "structure": {"cell": {"a": 8.201}, "sites": [["Ba", "8c", 0.25, 0.25, 0.25], ["Y", "4a", 0, 0, 0], ["Fe", "4b", 0.5, 0.5, 0.5], ["O", "24e", 0.2708, 0, 0]], "relaxed_in": "r²SCAN+U (U = 2.5 eV on Fe)", "starting_structure": "a calculated one from the Alexandria database"}, "values": {"sites": {"Ba": {"Vzz_1e21_V_per_m2": 0.059, "asymmetry": 0.0, "isotope": "137Ba", "quadrupole_coupling_size_MHz": 0.339, "highest_NQR_line_MHz": 0.169}, "Y": {"Vzz_1e21_V_per_m2": -0.012, "asymmetry": 0.0}, "Fe": {"Vzz_1e21_V_per_m2": -0.025, "asymmetry": 0.0}, "O": {"Vzz_1e21_V_per_m2": 9.93, "asymmetry": 0.0, "Vzz_axis": "along ⟨100⟩ (towards a neighbouring Fe)", "isotope": "17O", "quadrupole_coupling_size_MHz": 6.15, "highest_NQR_line_MHz": 1.84}}}, "ground_state": {"method": "r²SCAN+U", "program": "dft", "energy_above_hull_meV_per_atom": 13, "magnetic_order": "antiferromagnetic"}, "notes_on_the_results": {"notes": ["Among the atoms of O, Vzz lies along 3 different directions.", "By Löwdin's projections, O's p orbital along the axis of Vzz holds 1.48 electrons, and the two across it 1.73 each on average. These counts move charge from anions to cations, so they compare only between sites with like neighbours, and to about 0.03 electron. In our tests such counts followed large changes of a gradient, but not always those of about 10%.", "The remaining notes are on the crystal's structure and ground state.", "In rougher runs, whose k-points may differ, another magnetic order has nearly the lowest one's energy, and a gap in r²SCAN+U that is about 0.5 eV wider."]}, "run_times": {"this_property": ["r²SCAN+U single point with electric field gradients (20 atoms, 216 k-points, spin-polarised): 28 s on 16 vCPUs (AMD EPYC).", "r²SCAN+U single point (20 atoms, 216 k-points, spin-polarised): 31 s on 16 vCPUs (AMD EPYC).", "Together these used 16 vCPU-minutes."]}}